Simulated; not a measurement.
{"formula": "Li4CoFeO6", "space_group": "P1", "property": "magnetic ground state among collinear orders", "method": {"name": "r²SCAN+U (U = 2.3 eV on Co and 2.5 eV on Fe)", "program": "dft", "known_error": "On oxides and halides with a U in our tests, it told rightly whether a magnet has a net moment or is an antiferromagnet in 158 of 184, missed measured ordered moments by 0.3 μB on average, and gave an order to 10 of 11 that really have none. Its competing phases and elements may have used any of our builds. Put on one zero, their energies agreed within 0.13 meV per atom in nine of ten, but about one magnetic run in fifty ended in another state."}, "notes": ["The moments are spins alone, and a site's is that within a sphere whose radius is about 0.4 of its atom's shortest bond.", "A label such as O2 counts that element's sites, in the structure's order.", "In our tests on oxides, the gap in r²SCAN with a U missed measured ones by 0.5 eV on average, and was about as often too wide as too narrow.", "With a U, an order of the d orbitals can distort a crystal far more than it really does."], "caution": "Some of these results are doubtful; see the notes after them.", "values": {"magnetic_order": "antiferromagnetic", "kind_of_order_is_decided_in_this_method": true, "net_moment_μB_per_formula_unit": 0.0, "site_moments_μB": {"Co": [0.88, -0.88], "Fe": [3.32, -3.32], "O2": [0.17, -0.17], "O5": [0.04, -0.04], "O3": [0.17, -0.17]}, "list_of_orders": [{"order": "the ground state's order (spins opposed in all of the Co–Fe pairs at 2.84 Å, none at 2.85 Å, none at 4.97 Å and all at 5.06 Å)", "energy_meV_per_magnetic_atom": -15.3}, {"order": "spins opposed in all of the Co–Fe pairs at 2.84 Å, none at 2.85 Å, all at 4.97 Å and none at 5.06 Å", "energy_meV_per_magnetic_atom": -14.0}, {"order": "spins opposed in all of the Co–Fe pairs at 2.84 Å, half at 2.85 Å, all at 4.97 Å and all at 5.06 Å", "energy_meV_per_magnetic_atom": -11.2}, {"order": "spins opposed in all of the Co–Fe pairs at 2.84 Å, half at 2.85 Å, none at 4.97 Å and all at 5.06 Å", "energy_meV_per_magnetic_atom": -10.1}, {"order": "Co opposed to Fe (spins opposed in all of the Co–Fe pairs at 2.84 Å, all at 2.85 Å, all at 4.97 Å and all at 5.06 Å)", "energy_meV_per_magnetic_atom": -7.6}, {"order": "parallel spins", "energy_meV_per_magnetic_atom": 0}]}, "structure": {"cell": {"a": 4.887, "b": 4.896, "c": 4.97, "alpha": 71.47, "beta": 79.75, "gamma": 61.63}, "sites": [["Li", "1a", 0, 0, 0], ["Li", "1a", 0.0194, 0.4817, 0.5072], ["Li", "1a", 0.3196, 0.8452, 0.4994], ["Li", "1a", 0.6744, 0.1649, 0.4923], ["Co", "1a", 0.3283, 0.3287, 0.9986], ["Fe", "1a", 0.6653, 0.6675, 0.9983], ["O", "1a", 0.0022, 0.7145, 0.7773], ["O", "1a", 0.0189, 0.2643, 0.2354], ["O", "1a", 0.3441, 0.1002, 0.7658], ["O", "1a", 0.3589, 0.5663, 0.221], ["O", "1a", 0.6372, 0.9322, 0.2159], ["O", "1a", 0.639, 0.4367, 0.7745]], "relaxed_in": "r²SCAN+U (U = 2.3 eV on Co and 2.5 eV on Fe)", "starting_structure": "a calculated one from the Open Quantum Materials Database"}, "ground_state": {"method": "r²SCAN+U", "program": "dft", "energy_above_hull_meV_per_atom": 17}, "notes_on_the_results": {"notes": ["By their coarse meshes of k-points, the list's energies can be several meV off.", "The crystal's relaxation began in space group C2 with 12 atoms in the primitive cell, and didn't keep that symmetry.", "The crystal lies 17 meV per atom above another structure of this formula, one built by analogy with a form of Li₄FeRhO₆, in space group C2.", "Spins are opposed in 1/3 of the Co–Fe pairs at 2.85 Å. The spins form (111) layers 1.2 to 2.4 Å apart, two up and two down.", "This is the lowest state found from 22 collinear starts. The list's distances and energies, per Co or Fe atom, are from rougher runs with fewer k-points, on the structure relaxed from parallel spins. With the two compared states relaxed and with the full k-points, this state lies 16.1 meV per Co or Fe atom below parallel spins. The list leaves out further states, from −9.7 up.", "The electrons with a U may settle in several states, and this is the lowest that a search found in this cell. The orbitals with a U have less symmetry than the starting structure, and the atoms were free to follow. A run that starts from free atoms' orbitals, with high parallel spins, ends instead in a metal. That lies 57 meV per atom above the lowest state that a search of the orbitals finds, with both on a starting guess that a learned potential had relaxed and DFT hadn't."]}}